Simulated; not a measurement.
{"formula": "NaPa2UO8", "space_group": "F222", "property": "relaxed structure and formation energy", "method": {"name": "r²SCAN", "program": "dft", "known_error": "On compounds of Pa to Cm in our tests, with or without rVV10, it missed over 50 measured formation enthalpies by 0.07 to 0.08 eV per atom and 147 volumes by 2.2% on average. Its competing phases and elements may have used any of our builds. Put on one zero, their energies agreed within 0.13 meV per atom in nine of ten, but about one magnetic run in fifty ended in another state."}, "notes": ["A learned potential took the relaxation's first steps, and DFT finished it. No distortion of lower symmetry was looked for, except any that an order of spins or orbitals brings, so the crystal may be unstable against one.", "The values with spin–orbit coupling rest on a further run, with no atom moved and the spins started along c. All the others leave it out. With Pa to Cm we haven't tested the coupling's effect on the formation energy against measurement, and it can differ much between functionals and between programs.", "The hull is built from a list of measured and predicted phases of these elements, in the same method. Most of those were relaxed by a learned potential and then loosely by DFT, which in a few left the potential's cell as it was.", "In our tests the cohesive energies of Th to Cm missed by up to 1 eV per atom.", "A label such as Pa1 counts that element's sites, in the structure's order.", "The formation energy is relative to bcc Na, tetragonal Pa, α-U and O₂ molecules.", "Our list of phases has no other structure of this formula, so none was compared.", "Few compounds of Pa have been made, so a missing competing phase is likelier than usual.", "A partly filled 5f shell has several states in r²SCAN, and a calculation can end in one that is up to 0.1 eV per atom above the lowest, with another gap and another ranking of the magnetic orders. An order of the 5f electrons can distort a crystal far more here than it really does: in our tests it strained a cubic one by 3.5%.", "The moments on uranium are the spins alone, without the orbital moment, which opposes the spin and is usually as large or larger. The real moments on uranium, and their order, may be quite different, or they may vanish.", "Protactinium and uranium have no stable isotopes, so this crystal is radioactive.", "Its two gaps alone don't show whether spin–orbit coupling has inverted the bands.", "With spin–orbit coupling a gap in r²SCAN is usually too narrow, unless the bands are inverted, so it needn't be nearer the real one than the gap without.", "r²SCAN can choose the wrong magnetic order, or give one to a crystal that really has none."], "caution": "Some of these results are doubtful; see the notes after them.", "values": {"formation_energy_eV_per_atom": -3.585, "energy_above_hull_meV_per_atom": 9, "cohesive_energy_eV_per_atom": 7.09, "band_gap_eV": 0.97, "gap_is_direct": false, "least_direct_gap_eV": 1.05, "density_g_per_cm3": 9.2, "volume_Å3_per_atom": 12.8, "magnetic_order": "ferromagnetic", "kind_of_order_is_decided_in_this_method": false, "net_moment_μB_per_formula_unit": 1.0, "formation_energy_with_spin_orbit_eV_per_atom": -3.611, "band_gap_with_spin_orbit_eV": 0.7, "dimensions_of_bonding": 3, "is_polar": false, "nearest_neighbours_Å": {"U–O": 2.16, "Pa–O": 2.22, "Na–O": 2.41}, "neighbours": {"Na": "8 O (4 at 2.41 and 4 at 2.42 Å) [NaO₈ cube]", "Pa1": "8 O (4 at 2.24 and 4 at 2.34 Å) [PaO₈ cube]", "Pa2": "8 O (4 at 2.22 and 4 at 2.37 Å) [PaO₈ cube]", "U": "8 O (4 at 2.16 and 4 at 2.42 Å) [UO₈ cube]", "O1": "1 U at 2.16 Å, 2 Pa at 2.34 and 2.37 Å and 1 Na at 2.41 Å", "O2": "2 Pa at 2.22 and 2.24 Å, 1 Na at 2.42 Å and 1 U at 2.42 Å"}, "shortest_distances_of_other_pairs_Å": {"Na–Pa": 3.73, "Pa–U": 3.73, "Na–U": 3.79, "Pa–Pa": 3.79}, "lowest_mixture_of_other_formulas": [{"formula": "NaPa3O8", "space_group": "C2/m", "share_of_atoms": 0.667, "formation_energy_eV_per_atom": -3.708, "structure_is_from": "our own calculations"}, {"formula": "NaU3O8", "space_group": "Cmmm", "share_of_atoms": 0.333, "formation_energy_eV_per_atom": -3.367, "structure_is_by_analogy": true}], "energy_above_that_mixture_meV_per_atom": 9}, "structure": {"cell": {"a": 7.461, "b": 7.704, "c": 10.69}, "sites": [["Na", "4a", 0, 0, 0], ["Pa", "4b", 0, 0, 0.5], ["Pa", "4c", 0.25, 0.25, 0.25], ["U", "4d", 0.25, 0.25, 0.75], ["O", "16k", 0.0174, 0.2443, 0.6297], ["O", "16k", 0.2346, 0.0162, 0.3705]], "relaxed_in": "r²SCAN", "before_relaxation": {"source": "a calculated one from the Alexandria database", "space_group": "I-4m2", "cell": {"a": 5.368, "c": 10.735}, "sites": [["Na", "2a", 0, 0, 0], ["Pa", "2b", 0, 0, 0.5], ["Pa", "2c", 0, 0.5, 0.25], ["U", "2d", 0, 0.5, 0.75], ["O", "16j", 0.2381, 0.2407, 0.6306]]}}, "notes_on_the_results": {"notes": ["The crystal's relaxation began in space group I-4m2 with 12 atoms in the primitive cell, and didn't keep that symmetry.", "Through its 8 O, Na shares edges with 8 Pa and 4 U. Through its 8 O, each Pa shares edges with 4 Na, 4 Pa and 4 U. Through its 8 O, U shares edges with 4 Na and 8 Pa.", "The magnetic order is undecided, since the lowest states are too close to rank with confidence.", "The starting structure's symmetry leaves electrons in a partly filled degenerate level, so strains that split it were tried too, and led to this state.", "Spin–orbit coupling, which the search of orders leaves out, splits an f shell's levels by itself, so the real crystal may gain nothing by distorting.", "The band gap is indirect, from Γ to the zone-boundary point k = (0.5, 0.5, 0.5). Both edges of the gap belong to the majority spin. The least direct gap within one spin lies at a point near k = (0.33, 0.37, 0). r²SCAN puts the filled 5f levels of uranium too high and the empty ones too low, so the real gap may be much wider than r²SCAN's, as it was by 1.5 to 2 eV in our tests of three dioxides. Here k is in the reciprocal axes of the conventional cell."]}, "run_times": {"relaxation_and_ground_state": ["The learned potential PET-OMat, first guess at the structure, which DFT may not use (12 atoms): 8 s on 4 vCPUs (AMD EPYC).", "r²SCAN single point, 5 runs (spin-polarised): from 15 s (12 atoms, 75 k-points) to 49 s (24 atoms, 64 k-points, light settings) on 4 vCPUs, summing to 2.4 min.", "r²SCAN single point (12 atoms, 600 k-points, spin-polarised): 44 s on 16 vCPUs (Intel Xeon).", "r²SCAN relaxation, 4 runs (spin-polarised): from 35 s (12 atoms, 245 k-points, 7 steps) to 5.1 min (24 atoms, 64 k-points, 6 steps) on 16 vCPUs, summing to 10 min.", "r²SCAN single point, 11 runs: from 12 s (12 atoms, 147 k-points, light settings) to 49 s (24 atoms, 48 k-points, spin-polarised, light settings) on 4 vCPUs (Intel Xeon), summing to 5.3 min.", "r²SCAN single point, 6 runs (24 atoms, spin-polarised): from 16 s (64 k-points, light settings) to 37 s (128 k-points) on 16 vCPUs, summing to 2.5 min.", "r²SCAN single point with band energies, 2 runs (12 atoms, 245 k-points, spin-polarised): 14 s (bands at 137 k-points) and 28 s (bands at 49 k-points) on 16 vCPUs.", "r²SCAN single point with band energies (12 atoms, 75 k-points, bands at 14 k-points, spin-polarised): 18 s on 4 vCPUs (Intel Xeon).", "r²SCAN+SOC single point with band energies, 2 runs (12 atoms, 75 k-points): 18 s (bands at 14 k-points) and 18 s (with a search for the band edges over many further k-points) on 16 vCPUs.", "Together these used 4.5 vCPU-hours."]}}